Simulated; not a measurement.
{"formula": "Na2MgMn2O6", "space_group": "C2/m", "property": "orbital make-up of the electronic states", "method": {"name": "r²SCAN+U (U = 1.7 eV on Mn), with Löwdin's projections of the states", "program": "our DFT code", "known_error": "In our tests on eleven compounds of Cr to Ni, VASP's U, which acts on other orbitals than our DFT code's, gave the d states 1 to 9 points more of the valence edge, in one made the lowest empty state another band's, and moved the d states' centre up by up to 0.4 eV and the anion's p down by up to 0.6 in the five where those were compared, while another choice of orbitals often changes a share by 10 to 60% of itself."}, "notes": ["Our DFT code projects the states on free atoms' orbitals, made orthogonal by Löwdin's method, and our own script averages over energy, so counts and shares are approximate.", "A shell's centre is the mean energy of the middle 80% of its filled states, over all its element's atoms, and its marks are the means around their 10% and 90% points. Its count includes its share of the bonds, so a formally empty shell has one too.", "What a shell has below the lowest energy that is counted, as in the 2s bands of N, O and F, is left out, so its count can be short.", "Energies are from the valence-band top, and states are counted down to −12 eV. A shell may have gaps between its marks, so its centre is a mean and needn't be a level. Weight in a distant band can pull a mark far out, and the centre too.", "The U lowers the filled states of the shell that it acts on and raises the empty ones, so these figures depend on its size.", "The shares of the highest filled and the lowest empty state are means over any states that are degenerate with them. Those within 0.3 eV can differ, since a flatter band nearby can outweigh that state.", "The rest of the states lies in shells that aren't named, such as most elements' outer s, or in no orbital, as between the atoms. Most metals' empty p shells aren't projected on, so their neighbours' counts and shares take in part of that weight.", "The remaining notes are on the crystal's structure and ground state.", "In our tests on oxides, the gap in r²SCAN with a U missed measured ones by 0.5 eV on average, and was about as often too wide as too narrow.", "r²SCAN+U can choose the wrong magnetic order, or give one to a crystal that really has none."], "caution": "The crystal's structure or ground state is in some doubt; see the notes after the results.", "structure": {"cell": {"a": 5.003, "b": 8.765, "c": 5.662, "beta": 106.68}, "sites": [["Na", "4g", 0, 0.1632, 0], ["Mg", "2c", 0, 0, 0.5], ["Mn", "4h", 0, 0.3347, 0.5], ["O", "4i", 0.2886, 0, 0.3124], ["O", "8j", 0.2353, 0.1794, 0.6878]], "relaxed_in": "r²SCAN+U (U = 1.7 eV on Mn)", "starting_structure": "a guess, made by putting other elements into another crystal's structure, and relaxing or resizing it with learned potentials"}, "values": {"filled_shells": {"Mn 3d": {"electrons_per_atom": 4.8, "centre_eV": -3.52, "lower_mark_eV": -5.5, "upper_mark_eV": -1.0}, "O 2p": {"electrons_per_atom": 5.1, "centre_eV": -2.27, "lower_mark_eV": -4.5, "upper_mark_eV": -0.6}}, "shares_within_0.3_eV_of_the_valence_band_top_percent": {"O 2p": 82, "Mn 3d": 16, "the rest": 2}, "shares_within_0.3_eV_of_the_conduction_band_bottom_percent": {"Mn 3d": 53, "O 2p": 38, "the rest": 9}, "shares_of_the_highest_filled_state_percent": {"O 2p": 75, "Mn 3d": 23, "the rest": 2}, "shares_of_the_lowest_empty_state_percent": {"Mn 3d": 54, "O 2p": 34, "the rest": 12}, "other_spins_edge_below_the_valence_band_top_eV": 0.37, "other_spins_edge_above_the_conduction_band_bottom_eV": 0.88, "top_and_bottom_have_opposite_spins": false}, "ground_state": {"method": "r²SCAN+U", "program": "our DFT code", "energy_above_hull_meV_per_atom": 0, "magnetic_order": "ferromagnetic", "kind_of_order_is_decided_in_this_method": false}, "notes_on_the_results": {"notes": ["The remaining notes are on the crystal's structure and ground state.", "The magnetic order is undecided, since the lowest states are too close to rank with confidence.", "The gap depends on the order: in r²SCAN+U and on the same k-points, another state, with opposed spins and no net moment, has a gap that is 0.13 eV wider."]}, "run_times": {"this_property": ["Our DFT code, r²SCAN+U single point with density of states (11 atoms, 180 k-points, 1,690-point k-mesh for the density of states, spin-polarised): 62 s on 16 vCPUs (Intel Xeon)."]}}